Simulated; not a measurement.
{"material": "amorphous SiO₂/largely crystalline HfO₂ with an oxide layer of 50% Cs and 50% Gd", "family": "dipole layers between amorphous silica and largely crystalline hafnia", "design": {"dopant": "Gd", "codopant": "Cs", "share": 50}, "added_cations_1e14_per_cm2": {"Cs": 3.63, "Gd": 3.63}, "method": "Learned potentials made this structure. NEP89 quenched the two films, and PET-MAD relaxed them, and then, with every mass set to 25 u, melted the middle of the stack at 5000 K, held it at 3200 K for 4.5 ps, cooled it to 1400 K in 9 ps and then to 100 K, and relaxed it. r²SCAN in VASP at 420 eV (PAW, Γ point, dipole correction) then relaxed it for up to 12 steps, towards 0.12 eV/Å. Atoms tagged 0 stayed where the potentials put them, and those tagged 2 moved as one body. A threshold shift is the vacuum step of a blank, which is the same stack with a layer of HfO₂, less this stack's. The learned potential is poor for open 4f shells, so it melted Y in place of Gd, and only the DFT relaxation tells the two apart. There Gd is trivalent, with its 4f electrons held in the core, so their levels are left out of the gap. Our DFT code has no PAW file of Eu, Gd or Yb with 4f in the core, so VASP calculated these cells. The undoped ones are our DFT code's.", "check_against_measurements": "This method missed its check: for six elements, differences between mean shifts were 0.32 V off, where 0.25 was allowed and predicting no change gives 0.44. That supports a large change's direction, and not its size. The other quantities are unchecked. No measured shift was compared for Cs. Measured with Gd alone, in other stacks: about −0.35 V from a cap of unknown dose, though +0.11 V without the gate's silicon overlayer (Caraveo-Frescas et al., Applied Physics Letters, 2012).", "limits": "There is no silicon channel, gate metal or fixed charge, and the layer was put at the interface by hand. The potentials have no explicit long-range electrostatics. PET-MAD's energies favour large dipoles more than r²SCAN's do, so it probably exaggerates differences between layers. The slab's free faces can set its gap. The melt's height is fixed by an assumed volume for each oxide, which the added thickness mostly repeats.", "note": "This is one small glass. Its step scatters from glass to glass by 0.6 to 1.2 V, depending on the layer, so only the mean of many is a prediction. A state's shares are of its weight inside VASP's PAW spheres, and another division would give other shares.", "zero_of_the_shifts": "The blank only adds HfO₂ to HfO₂, which should shift nothing, yet its vacuum step lies 0.26 ± 0.05 V from that of the stack with no layer, for an unknown cause. So the zero of these shifts is unsure by about that much, and those from the blank were mostly more negative than the measured ones.", "threshold_shift_of_all_cells_V": {"mean": -1.103, "standard_error": 0.09, "cells": 126, "mean_from_the_stack_with_no_layer": -0.842}, "r2SCAN": {"vacuum_step_hafnia_less_silica_eV": -0.127, "slab_gap_eV": 2.756, "highest_filled_state_shares": {"O": 0.77, "Si": 0.0, "Hf": 0.0, "Gd": 0.2, "Cs": 0.03}, "lowest_empty_state_shares": {"O": 0.65, "Si": 0.31, "Hf": 0.0, "Gd": 0.02, "Cs": 0.02}, "threshold_shift_V": -1.102, "largest_force_left_eV_per_angstrom": 0.709, "dopants": {"Cs": {"effective_coordination_number": 5.46, "oxygen_bond_angstrom": 3.11, "share_of_its_oxygens_on_Si": 0.68, "share_of_its_oxygens_on_Hf": 0.27}, "Gd": {"effective_coordination_number": 4.5, "oxygen_bond_angstrom": 2.244, "share_of_its_oxygens_on_Si": 0.53, "share_of_its_oxygens_on_Hf": 0.4}}, "Si_O_Si_bridges": 43, "oxygens_on_one_Si": 9, "O_O_bonds": 0}, "structure_from_the_learned_potentials": {"cell_angstrom": [10.5, 10.5, 30.0], "elements": "O Si O O Si Si O O O O O Si O Si O Si O O Si O O O O Si Si O Si O Si O Si O O O Si Si O O Si O O O Si O Si O Si Si Si O O O Si Si O O O Si O O O O O O O Si O O O O O O O O O Hf Hf O O O O O O O O Hf O O O O O O O Hf O O O O O O Hf Hf O O O O Hf O Hf Hf O O O Hf Hf O O O O Hf O O O Hf O Hf O O O Hf Hf Hf O Hf O Hf O Hf Hf Hf Hf O O Hf Gd Gd O Cs O Cs O O Cs O Gd Cs Gd O O O", "tags": "1000001100100110001011011011110010101011100100010011000011100010000010102122111222221221122212122111122111111221111212211121222222222211112211111111111111111111", "positions_angstrom": [[8.454, 9.377, 9.676], [5.124, 1.172, 6.28], [5.323, 3.706, 8.618], [8.865, 1.651, 5.983], [7.66, 2.62, 6.502], [10.136, 1.412, 6.953], [9.062, 1.371, 14.553], [3.985, 0.293, 10.457], [8.237, 4.099, 6.249], [4.528, 6.225, 8.624], [10.391, 8.57, 12.217], [8.641, 9.618, 8.11], [7.549, 8.554, 5.258], [4.843, 1.818, 14.453], [3.457, 2.582, 11.556], [0.167, 6.698, 8.644], [8.772, 8.165, 7.408], [3.753, 8.69, 9.085], [2.889, 10.013, 9.542], [9.89, 0.076, 7.831], [1.671, 4.525, 12.06], [5.096, 1.169, 12.835], [0.75, 8.021, 7.848], [9.764, 7.213, 11.625], [0.963, 9.823, 12.179], [2.434, 0.303, 8.143], [7.374, 8.656, 10.68], [8.162, 7.39, 11.398], [2.391, 3.62, 10.967], [3.25, 4.539, 9.983], [5.025, 7.752, 8.668], [9.002, 6.321, 5.439], [5.912, 1.977, 10.412], [10.246, 2.674, 7.981], [10.348, 1.759, 13.645], [6.013, 2.256, 8.814], [0.046, 0.695, 12.373], [3.163, 4.462, 7.22], [10.326, 3.142, 9.506], [0.941, 4.886, 14.601], [6.856, 9.705, 11.726], [3.552, 1.296, 5.899], [1.809, 5.321, 6.918], [6.432, 2.083, 14.687], [9.44, 5.14, 6.468], [1.423, 5.681, 8.471], [2.34, 0.419, 6.534], [0.426, 4.667, 13.121], [8.935, 7.883, 5.799], [7.305, 10.165, 7.385], [1.676, 9.771, 10.635], [10.047, 3.277, 13.027], [4.047, 4.688, 8.612], [1.264, 8.144, 6.298], [5.156, 1.198, 7.918], [0.493, 4.634, 6.198], [6.175, 7.945, 9.799], [4.619, 1.477, 11.329], [1.28, 2.806, 10.069], [9.471, 5.82, 7.945], [0.996, 1.225, 6.128], [10.416, 8.448, 5.395], [9.988, 5.933, 12.606], [2.024, 6.709, 6.052], [6.22, 2.295, 5.79], [6.49, 9.203, 6.337], [7.465, 2.416, 8.106], [5.609, 8.139, 7.192], [10.435, 6.973, 10.177], [2.268, 9.375, 6.011], [9.208, 3.83, 10.264], [5.518, 10.246, 5.602], [4.47, 5.01, 24.692], [5.657, 5.016, 21.158], [6.954, 10.259, 22.924], [8.429, 3.26, 24.311], [9.645, 6.761, 20.523], [3.238, 5.253, 20.33], [4.174, 0.542, 15.17], [1.704, 3.256, 22.926], [4.472, 8.508, 24.689], [6.951, 3.261, 22.929], [9.676, 3.268, 22.724], [4.472, 1.509, 24.689], [2.308, 4.847, 17.423], [5.839, 5.01, 23.219], [4.429, 10.262, 22.732], [2.66, 0.088, 19.67], [8.34, 6.979, 18.867], [1.704, 6.756, 22.928], [2.03, 1.504, 24.739], [9.724, 1.512, 24.678], [4.0, 3.167, 14.638], [0.591, 5.007, 23.211], [2.0, 8.904, 17.155], [7.284, 8.511, 24.74], [2.029, 5.004, 24.741], [0.314, 1.514, 21.006], [3.289, 8.199, 20.07], [5.675, 3.415, 19.078], [1.383, 1.541, 19.031], [0.594, 8.506, 23.208], [4.426, 6.762, 22.733], [5.782, 6.718, 19.039], [8.409, 5.021, 20.482], [8.243, 1.507, 20.833], [6.825, 1.415, 19.218], [8.08, 10.163, 19.098], [7.067, 8.468, 19.5], [0.594, 1.506, 23.208], [7.285, 1.509, 24.739], [5.269, 1.486, 20.929], [5.597, 10.04, 19.112], [9.468, 10.285, 20.612], [4.415, 3.423, 20.587], [2.03, 8.508, 24.739], [0.241, 3.31, 18.968], [6.953, 6.759, 22.929], [1.707, 10.257, 22.923], [1.605, 4.84, 19.222], [8.376, 8.451, 20.983], [2.701, 2.899, 19.752], [9.722, 5.012, 24.685], [9.406, 3.218, 20.54], [9.724, 8.508, 24.68], [8.43, 6.758, 24.312], [4.424, 3.265, 22.734], [9.677, 6.761, 22.724], [7.282, 5.009, 24.742], [3.175, 3.256, 24.318], [8.43, 10.258, 24.309], [5.841, 1.509, 23.217], [9.68, 10.26, 22.724], [3.176, 10.256, 24.315], [0.396, 8.573, 21.006], [7.124, 4.954, 18.837], [5.664, 8.464, 21.127], [4.544, 6.704, 20.631], [3.176, 6.756, 24.318], [5.842, 8.51, 23.217], [4.32, 10.069, 20.57], [8.171, 3.046, 18.819], [0.364, 4.992, 21.065], [1.569, 8.735, 19.062], [2.171, 0.001, 15.585], [7.31, 0.056, 13.744], [1.184, 1.792, 14.531], [4.509, 8.372, 12.872], [0.205, 10.29, 18.959], [4.37, 6.866, 16.487], [1.837, 1.642, 17.112], [6.773, 1.332, 17.306], [9.261, 7.239, 15.941], [6.983, 8.873, 14.682], [2.172, 3.459, 15.76], [7.173, 4.351, 12.217], [7.836, 2.696, 16.299], [1.941, 9.653, 13.431], [7.369, 4.785, 16.911], [0.716, 6.774, 19.102]]}, "structure_after_r2SCAN": {"cell_angstrom": [10.5, 10.5, 30.0], "elements": "O Si O O Si Si O O O O O Si O Si O Si O O Si O O O O Si Si O Si O Si O Si O O O Si Si O O Si O O O Si O Si O Si Si Si O O O Si Si O O O Si O O O O O O O Si O O O O O O O O O Hf Hf O O O O O O O O Hf O O O O O O O Hf O O O O O O Hf Hf O O O O Hf O Hf Hf O O O Hf Hf O O O O Hf O O O Hf O Hf O O O Hf Hf Hf O Hf O Hf O Hf Hf Hf Hf O O Hf Gd Gd O Cs O Cs O O Cs O Gd Cs Gd O O O", "tags": "1000001100100110001011011011110010101011100100010011000011100010000010102122111222221221122212122111122111111221111212211121222222222211112211111111111111111111", "positions_angstrom": [[8.383, 9.427, 9.687], [5.124, 1.172, 6.28], [5.323, 3.706, 8.618], [8.865, 1.651, 5.983], [7.66, 2.62, 6.502], [10.136, 1.412, 6.953], [9.032, 0.984, 14.192], [3.92, 0.257, 10.475], [8.237, 4.099, 6.249], [4.528, 6.225, 8.624], [10.54, 8.352, 12.285], [8.641, 9.618, 8.11], [7.549, 8.554, 5.258], [5.093, 1.987, 14.245], [3.481, 2.556, 11.454], [0.167, 6.698, 8.644], [8.772, 8.165, 7.408], [3.753, 8.69, 9.085], [2.877, 9.98, 9.508], [9.89, 0.076, 7.831], [1.657, 4.439, 12.095], [5.243, 1.266, 12.722], [0.75, 8.021, 7.848], [9.765, 7.102, 11.62], [1.065, 9.631, 12.014], [2.434, 0.303, 8.143], [7.358, 8.682, 10.757], [8.192, 7.37, 11.357], [2.396, 3.598, 10.952], [3.239, 4.569, 9.99], [5.025, 7.752, 8.668], [9.002, 6.321, 5.439], [5.935, 1.906, 10.366], [10.246, 2.674, 7.981], [10.347, 1.45, 13.397], [6.013, 2.256, 8.814], [0.179, 0.495, 12.1], [3.163, 4.462, 7.22], [10.321, 3.173, 9.492], [0.638, 4.596, 14.553], [6.831, 9.561, 11.956], [3.552, 1.296, 5.899], [1.809, 5.321, 6.918], [6.581, 2.563, 14.474], [9.44, 5.14, 6.468], [1.423, 5.681, 8.471], [2.34, 0.419, 6.534], [0.287, 4.437, 13.023], [8.935, 7.883, 5.799], [7.305, 10.165, 7.385], [1.626, 9.558, 10.448], [10.027, 3.002, 12.812], [4.047, 4.688, 8.612], [1.264, 8.144, 6.298], [5.156, 1.198, 7.918], [0.493, 4.634, 6.198], [6.159, 7.972, 9.821], [4.638, 1.442, 11.276], [1.273, 2.826, 10.043], [9.471, 5.82, 7.945], [0.996, 1.225, 6.128], [10.416, 8.448, 5.395], [9.901, 5.739, 12.507], [2.024, 6.709, 6.052], [6.22, 2.295, 5.79], [6.49, 9.203, 6.337], [7.465, 2.416, 8.106], [5.609, 8.139, 7.192], [10.453, 6.938, 10.173], [2.268, 9.375, 6.011], [9.212, 3.933, 10.195], [5.518, 10.246, 5.602], [5.152, 4.7, 24.064], [6.37, 4.701, 20.492], [7.637, 9.949, 22.297], [9.112, 2.949, 23.684], [10.288, 6.463, 19.944], [3.942, 4.941, 19.759], [4.816, 0.553, 15.017], [2.387, 2.946, 22.298], [5.154, 8.198, 24.061], [7.634, 2.95, 22.301], [10.359, 2.958, 22.096], [5.155, 1.199, 24.061], [2.85, 4.725, 16.951], [6.522, 4.7, 22.591], [5.112, 9.951, 22.104], [3.324, -0.224, 19.134], [8.968, 6.636, 18.347], [2.387, 6.446, 22.3], [2.712, 1.194, 24.111], [10.407, 1.201, 24.05], [3.953, 3.119, 14.282], [1.273, 4.696, 22.583], [2.602, 8.614, 16.633], [7.966, 8.2, 24.112], [2.711, 4.694, 24.113], [0.945, 1.215, 20.424], [3.956, 7.903, 19.519], [6.289, 3.067, 18.404], [2.038, 1.227, 18.594], [1.276, 8.195, 22.581], [5.108, 6.451, 22.106], [6.412, 6.437, 18.456], [9.086, 4.689, 19.933], [8.882, 1.179, 20.137], [7.488, 1.056, 18.501], [8.738, 9.825, 18.434], [7.705, 8.159, 18.87], [1.277, 1.195, 22.58], [7.967, 1.198, 24.111], [5.96, 1.173, 20.299], [6.251, 9.75, 18.486], [10.095, 9.955, 19.997], [5.108, 3.102, 19.967], [2.712, 8.197, 24.112], [0.892, 3.012, 18.4], [7.636, 6.449, 22.302], [2.389, 9.947, 22.295], [2.255, 4.542, 18.762], [9.024, 8.167, 20.355], [3.35, 2.619, 19.222], [10.405, 4.701, 24.057], [10.024, 2.895, 19.922], [10.407, 8.198, 24.052], [9.113, 6.447, 23.685], [5.107, 2.954, 22.106], [10.36, 6.45, 22.096], [7.965, 4.699, 24.114], [3.857, 2.945, 23.69], [9.113, 9.948, 23.682], [6.524, 1.198, 22.59], [10.363, 9.95, 22.096], [3.859, 9.945, 23.688], [1.045, 8.274, 20.423], [7.717, 4.699, 18.379], [6.345, 8.17, 20.504], [5.199, 6.414, 20.034], [3.859, 6.445, 23.69], [6.525, 8.2, 22.589], [5.007, 9.769, 19.97], [8.77, 2.766, 18.175], [1.02, 4.696, 20.482], [2.232, 8.417, 18.535], [2.708, -0.208, 15.224], [6.985, -0.267, 14.364], [1.144, 1.509, 14.355], [4.486, 7.802, 12.51], [0.87, 9.974, 18.413], [5.278, 6.096, 15.77], [2.428, 1.384, 16.688], [7.47, 0.917, 16.555], [9.749, 7.174, 15.538], [6.868, 8.273, 14.825], [2.194, 3.278, 15.509], [7.111, 4.256, 12.103], [8.352, 2.67, 15.759], [2.236, 9.534, 13.105], [7.907, 4.715, 16.463], [1.361, 6.488, 18.594]]}, "run_times": ["melt and quench of 2 cells with the learned potential PET-MAD, 64 runs (160 atoms): 2,176 to 5,678 s each on 4 vCPUs (AMD EPYC, Intel Xeon).", "r²SCAN relaxation in VASP, 126 runs (160 atoms): 1,190 to 7,216 s each on 16 vCPUs (AMD EPYC, Intel Xeon).", "HSE06 single point in VASP, 4 runs (160 atoms): 1,273 to 1,780 s each on 16 vCPUs (AMD EPYC, Intel Xeon)."]}